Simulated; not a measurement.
{"formula": "MgZrN2", "space_group": "R-3m", "property": "point defect", "of": {"defect": "S on N's site"}, "method": {"name": "HSE06 supercell at one k-point, with the atoms held where r²SCAN left them after a search in PBEsol, and corrected for its size", "program": "VASP 6.6.1, with our DFT code for the band gap and the permittivities, and pydefect 0.10.1 for the correction"}, "notes": ["Charges from +1 to −1 were calculated, in a supercell of 60 atoms whose images lie 9.6 Å apart. There, at one mean-value k-point, away from Γ, VASP relaxed ten defect structures with PBEsol, and then, with r²SCAN, the best at each charge that the defect held. A relaxation stops, often at its first step in the second functional, once it is predicted to gain under 4 meV more in the first or 8 meV in the second, and that gain is counted. One that runs out of steps may have up to 50 meV left. The size correction (after Kumagai and Oba) uses a static permittivity of 24 to 62 by axis.", "Only the nearest neighbours are listed, so longer bonds may be left out.", "A shallow level's depth isn't the hybrid's own, since the model takes its mass and permittivity from the study in r²SCAN.", "The remaining notes are on the crystal's structure and ground state.", "The gap in r²SCAN is typically 20 to 30% too narrow, by our tests."], "caution": "Some of these results are doubtful; see the notes after them.", "values": {"host_band_gap_eV": 2.04, "stable_charges": [1, 0], "further_charges_may_be_stable": true, "transition_levels": [{"charges": "+1/0", "above_valence_band_eV": 2.04, "below_conduction_band_eV": 0.0, "kind": "shallow donor"}]}, "structure": {"cell": {"a": 3.214, "c": 15.383}, "sites": [["Mg", "3a", 0, 0, 0], ["Zr", "3b", 0, 0, 0.5], ["N", "6c", 0, 0, 0.2461]], "relaxed_in": "r²SCAN", "starting_structure": "a calculated one from the Alexandria database"}, "ground_state": {"method": "r²SCAN", "program": "our DFT code", "energy_above_hull_meV_per_atom": 11, "magnetic_order": "none"}, "notes_on_the_results": {"notes": ["VASP then ran HSE06 on two of the defect's structures and on the perfect cell, with the atoms held. Those are the states that were stable in r²SCAN or might become so, and the hybrid hasn't tested any other charge. The valence-band top is the perfect cell's highest level, moved by r²SCAN's step from its k-point to the true top, and the gap of 2.0 eV is HSE06's by our DFT code.", "As the Fermi level rises through the gap, the defect's charge goes from +1 to 0. (+1/0) is shallow: no deeper state of its electron was found, and a hydrogen-like model with a calculated band mass of 0.38 free-electron masses binds it by under 0.01 eV. No negative state was found to be stable in the gap.", "Counting from the valence-band top, the study from r²SCAN's energies, in the same gap, has (+1/0) shallow, under 0.01 eV from the conduction-band bottom by a hydrogen-like model.", "At a charge of +1, it has 3 Mg at 2.37 Å and 3 Zr at 2.53 Å, where N had 3 Zr at 2.22 Å and 3 Mg at 2.29 Å, and lies 0.3 Å off the site.", "In HSE06 some of the charge is in a band at a charge of 0, so that state is left out.", "At a charge of −1 the extra electrons spread widely from each of the search's usual starting structures that settled in PBEsol, whose conduction band lies too low. So four distorted starting structures were relaxed again at a k-point where that band lies 0.19 eV higher. None gave a settled structure with those electrons localised in the gap. A DX centre isn't ruled out.", "These further numbers aren't settled. A state at a charge of 0 isn't counted, since some of the charge is in a band. If it is counted, then by HSE06's own states, at +1 and 0, (+1/0) lies 0.74 eV inside the conduction band. The energy of so spread an electron depends on the cell. At its one k-point, the perfect crystal's lowest empty level lies 1.04 eV above the conduction-band bottom, and the electron gains up to 0.19 eV by exchange with itself.", "The remaining notes are on the crystal's structure and ground state.", "The crystal lies 11 meV per atom above another structure of this formula, one from the Materials Project in space group I4_1/amd."], "on_the_method": {"known_error": "Twenty donors' levels were 0.13 eV from measured ones on average, but the eight deeper than 0.1 eV were 0.3 off and the worst 1.2."}}, "run_times": {"this_property": ["Our DFT code, r²SCAN single point (4 atoms, 196 k-points): 5 s on 4 vCPUs (AMD EPYC).", "Our DFT code, HSE06 single point with band energies (4 atoms, 432 k-points, bands at 2 k-points): 21 s on 16 vCPUs (AMD EPYC).", "Our DFT code, r²SCAN single point with band energies (4 atoms, 500 k-points, bands at 4 k-points): 5 s on 4 vCPUs (AMD EPYC).", "Our DFT code, r²SCAN DFPT Γ-point phonons, permittivity and Born charges with their ground state (4 atoms, 338 k-points, further k-points of its own for the field's response): 26 s on 4 vCPUs (AMD EPYC).", "pydefect, finite-size charge corrections, 10 runs: 2 s each on 4 vCPUs, summing to 20 s.", "Its runs, timed or not, include those on the perfect crystal, and the semilocal search for the defect's structures."]}}